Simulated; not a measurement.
{"formula": "SrRh2GaGe", "space_group": "P4/nmm", "property": "plasma frequency and Fermi velocity", "method": {"name": "r²SCAN", "program": "The DFT code and BoltzTraP2 26.3.1", "known_error": "In our tests on 28 metals, its plasma frequencies missed the measured ones by 13% in the median and were mostly too high, most of all in the magnets Fe and FeSn, at 1.7 and 2.6 times the measured."}, "notes": ["BoltzTraP2 interpolated the bands from 126 irreducible k-points. The sums over the Fermi surface are at 300 K, without spin–orbit coupling. The plasma frequency is Drude's, unscreened. All electrons are taken to have one mean free path λ, which isn't calculated. Correlations that make electrons heavier are left out."], "values": {"plasma_frequency_eV": 4.32, "rms_fermi_velocity_1e5_m_per_s": 5.83, "resistivity_times_mean_free_path_1e-16_ohm_m2": 15.8, "lowest_plasma_frequency_eV": 3.79, "highest_plasma_frequency_eV": 4.57, "resistivity_times_mean_free_path_along_best_axis_1e-16_ohm_m2": 13.6, "resistivity_times_mean_free_path_along_worst_axis_1e-16_ohm_m2": 23.1}, "structure": {"origin_choice": 2, "cell": {"a": 4.254, "c": 10.336}, "sites": [["Sr", "2c", 0.25, 0.25, 0.2487], ["Rh", "2a", 0.75, 0.25, 0], ["Rh", "2c", 0.25, 0.25, 0.6316], ["Ga", "2b", 0.75, 0.25, 0.5], ["Ge", "2c", 0.25, 0.25, 0.8766]], "relaxed_in": "r²SCAN", "starting_structure": "a calculated one from the Open Quantum Materials Database"}, "ground_state": {"method": "r²SCAN", "program": "dft", "energy_above_hull_meV_per_atom": 24, "magnetic_order": "none"}, "notes_on_the_results": {"notes": ["The plasma frequency is 4.57 eV in the ab plane and 3.79 along c, with a root mean square of 4.32. On their own k-mesh, these sums have 0.39 states per eV and atom at the Fermi level.", "The resistivity times λ is 13.6 × 10⁻¹⁶ Ω m² in the ab plane and 23.1 along c, with a harmonic mean of 15.8."]}, "run_times": {"this_property": ["r²SCAN single point with band energies (10 atoms, 256 k-points, bands at 50 k-points): 20 s on 4 vCPUs (AMD EPYC).", "r²SCAN single point with band energies, 2 runs (10 atoms, 256 k-points): 12 s (bands at 126 k-points) and 16 s (bands at 320 k-points) on 16 vCPUs.", "BoltzTraP2, band interpolation and Boltzmann transport, 2 runs (10 atoms, 9 bands): 5 s (50 irreducible k-points) and 5 s (126 irreducible k-points) on 4 vCPUs (Intel Xeon).", "Together these used 9.5 vCPU-minutes."]}}